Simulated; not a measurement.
{"formula": "Ca3MoN3", "space_group": "Cmcm", "property": "relaxed structure and formation energy", "method": {"name": "r²SCAN", "program": "dft", "known_error": "On compounds other than oxides and halides in our tests, it missed measured formation enthalpies by 0.06 eV per atom and volumes by 1.6% on average. Its competing phases and elements may have used any of our builds. Put on one zero, their energies agreed within 0.13 meV per atom in nine of ten, but about one magnetic run in fifty ended in another state."}, "notes": ["A learned potential took the relaxation's first steps, and DFT finished it. No distortion of lower symmetry was looked for, except any that an order of spins or orbitals brings, so the crystal may be unstable against one.", "The hull is built from a list of measured and predicted phases of these elements, in the same method. Most of those were relaxed by a learned potential and then loosely by DFT, which in a few left the potential's cell as it was.", "In our tests the cohesive energies of 22 transition metals missed by 0.4 eV per atom on average, and a compound carries its elements' errors in proportion.", "A label such as Ca1 counts that element's sites, in the structure's order.", "The formation energy is relative to fcc Ca, bcc Mo and N₂ molecules.", "r²SCAN can give a metal moments that are too large, or that the real one lacks, and can choose the wrong order."], "caution": "Some of these results are doubtful; see the notes after them.", "structure": {"cell": {"a": 8.665, "b": 10.364, "c": 5.085}, "sites": [["Ca", "4c", 0, 0.1077, 0.25], ["Ca", "8g", 0.2182, 0.3852, 0.25], ["Mo", "4c", 0, 0.6893, 0.25], ["N", "4c", 0, 0.8749, 0.25], ["N", "8g", 0.2034, 0.6238, 0.25]], "relaxed_in": "r²SCAN", "before_relaxation": {"source": "a calculated one from the Open Quantum Materials Database", "space_group": "Cmcm", "cell": {"a": 8.587, "b": 10.32, "c": 5.092}, "sites": [["Ca", "4c", 0, 0.1095, 0.25], ["Ca", "8g", 0.2155, 0.3862, 0.25], ["Mo", "4c", 0, 0.6918, 0.25], ["N", "4c", 0, 0.8762, 0.25], ["N", "8g", 0.2048, 0.6218, 0.25]]}}, "values": {"formation_energy_eV_per_atom": -1.064, "energy_above_hull_meV_per_atom": 0, "cohesive_energy_eV_per_atom": 4.81, "band_gap_eV": 0.0, "states_at_fermi_level_per_eV_per_atom": 0.05, "unenhanced_sommerfeld_coefficient_mJ_per_K2_per_mol_of_atoms": 0.11, "density_g_per_cm3": 3.76, "volume_Å3_per_atom": 16.31, "magnetic_order": "antiferromagnetic", "kind_of_order_is_decided_in_this_method": true, "net_moment_μB_per_formula_unit": 0.0, "dimensions_of_bonding": 3, "is_polar": false, "nearest_neighbours_Å": {"Mo–N": 1.89, "Ca–N": 2.41}, "neighbours": {"Ca1": "5 N (1 at 2.41, 2 at 2.55 and 2 at 2.57 Å) [CaN₅ square pyramid]", "Ca2": "5 N at 2.44 to 2.79 Å [CaN₅ square pyramid]", "Mo": "3 N (2 at 1.89 and 1 at 1.92 Å) [MoN₃ trigonal plane]", "N1": "1 Mo at 1.92 Å and 5 Ca (1 at 2.41, 2 at 2.44 and 2 at 2.55 Å)", "N2": "1 Mo at 1.89 Å and 5 Ca at 2.48 to 2.79 Å"}, "shortest_distances_of_other_pairs_Å": {"Ca–Mo": 3.18, "Ca–Ca": 3.36}, "lowest_mixture_of_other_formulas": [{"formula": "Ca3MoN4", "space_group": "Pmn2_1", "share_of_atoms": 0.686, "formation_energy_eV_per_atom": -1.209, "structure_is_from": "OQMD"}, {"formula": "Ca2N", "space_group": "R-3m", "share_of_atoms": 0.257, "formation_energy_eV_per_atom": -0.897, "structure_is_from": "the Materials Project"}, {"formula": "Mo", "share_of_atoms": 0.057}], "energy_above_that_mixture_meV_per_atom": -5}, "notes_on_the_results": {"notes": ["The states at the Fermi level are averaged over about 0.1 eV. Its bands overlap so little that this average may be what gives it most of them, so they and the Sommerfeld coefficient are only rough.", "Through its 5 N, Ca1 shares edges with 8 Ca, and corners with 4 Ca (Ca–N–Ca 80 to 172°) and 5 Mo. Through its 5 N, Ca2 shares edges with 7 Ca and 1 Mo, and corners with 6 Ca (Ca–N–Ca 80 to 175°) and 3 Mo. Through its 3 N, Mo shares edges with 2 Ca, and corners with 11 Ca.", "Learned potentials relaxed some other structures of this formula and put them higher, and DFT didn't calculate them, so one may still be lower. The nearest is in space group P6_3/m, and is estimated to lie about 55 meV per atom higher.", "The relaxed crystal is itself among the listed phases, one built by analogy with a form of Ca₃CrN₃.", "It has no gap, as the valence and conduction bands overlap, by at least 0.05 eV.", "Its bands, in r²SCAN, touch or overlap only slightly, and that functional can close a real gap."]}, "run_times": {"relaxation_and_ground_state": ["The learned potential PET-MAD, first guess at the structure, which DFT may not use (14 atoms): 10 s on 4 vCPUs (AMD EPYC).", "r²SCAN single point, 4 runs (14 atoms): from 13 s (144 k-points, light settings) to 35 s (144 k-points, spin-polarised, light settings) on 4 vCPUs (AMD EPYC), summing to 95 s.", "r²SCAN single point, 11 runs (spin-polarised): from 9 s (14 atoms, 160 k-points, light settings) to 29 s (28 atoms, 200 k-points) on 16 vCPUs (AMD EPYC), summing to 2.9 min.", "r²SCAN relaxation, 2 runs (spin-polarised, 6 steps): 20 s (14 atoms, 180 k-points) and 30 s (28 atoms, 90 k-points) on 16 vCPUs (AMD EPYC).", "r²SCAN single point with band energies, 3 runs (28 atoms, 200 k-points, spin-polarised): from 30 s (bands at 15 k-points) to 82 s (bands at 116 k-points) on 16 vCPUs (AMD EPYC), summing to 2.5 min.", "Together these used 1.8 vCPU-hours."]}}